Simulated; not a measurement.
{"formula": "KCu(CO3)F", "space_group": "Pmc2_1", "property": "lattice thermal conductivity", "of": {"temperature_K": 600}, "method": {"name": "the phonons' Boltzmann equation with three-phonon, four-phonon and isotope scattering but none by spins, and wave-like tunnelling between branches, on forces from r²SCAN", "program": "The DFT code, phono3py 4.13 and FourPhonon 1.3, with our own scripts for the force constants", "known_error": "In our tests near 300 K, some in PBEsol, crystals that were too anharmonic for this method or had imaginary modes came out at 0.3 to 4 times the measured value."}, "notes": ["The forces are those of the antiferromagnetic state that was calculated, at 0 K. Heat that the spins carry is left out, and so is their scattering of phonons. That scattering would lower the lattice's part, above all where the spins are disordered. In our test at 300 K, MnF₂, MnO and MnTe, and NiO and Fe₂O₃ with a U, came out at 0.7 to 1.4 times their measured conductivities, but Cr₂O₃ at 3.4 times.", "An element's sites are numbered in the order in which the structure lists them.", "Wavevectors q are in the reciprocal axes of the conventional cell.", "The remaining notes are on the crystal's structure and ground state.", "r²SCAN can choose the wrong magnetic order, or give one to a crystal that really has none."], "caution": "Some of these results are doubtful; see the notes after them.", "structure": {"cell": {"a": 3.967, "b": 5.055, "c": 8.967}, "sites": [["K", "2a", 0, 0.2074, 0], ["Cu", "2b", 0.5, 0.2924, 0.3453], ["C", "2b", 0.5, 0.2836, 0.6636], ["O", "2b", 0.5, 0.1477, 0.5417], ["O", "2b", 0.5, 0.1679, 0.7884], ["O", "2b", 0.5, 0.4599, 0.1539], ["F", "2a", 0, 0.3115, 0.3503]], "relaxed_in": "r²SCAN", "starting_structure": "a measured one from the Crystallography Open Database"}, "values": {"conductivity_W_per_m_K": null}, "ground_state": {"method": "r²SCAN", "program": "dft", "energy_above_hull_meV_per_atom": 0, "magnetic_order": "antiferromagnetic"}, "notes_on_the_results": {"notes": ["The conductivity isn't settled, since at 600 K the calculated widths of its phonons are on average 12.2% of their frequencies, and we trust this perturbation theory only up to 8%. Without four-phonon scattering, whose calculated rates are unsure once they are so high, the mean width would be 6.4%. The fitted force constants give no imaginary phonon.", "The solution itself came to 1.07 W/(m K), as a mean over directions. That and the figures below may be far off, and count as no values. In our tests, crystals that were too anharmonic mostly came out at 0.4 to 0.9 times their measured conductivities, but CuI at 4 times. The force constants were fitted to the forces in 50 randomly displaced supercells, with Born charges found by perturbation theory with PBEsol+U, on the crystal as relaxed in that, with a U of 7 eV on Cu.", "By direction, the solution came to 1.35 W/(m K) along a, 0.74 along b and 1.12 along c.", "The heat capacity is 2.81 MJ/(m³ K). In displacements as large as classical thermal motion's, the cubic forces are 20% of the harmonic ones. The strongest bonds set that figure, which says little of a loosely held atom. Over all the modes, most of which carry little heat, the phonons' widths are on average 12.2% of their frequencies, and would be 6.4% without four-phonon scattering. Four-phonon collisions make 36% of the scattering of those that carry the heat.", "Half of the heat is carried by phonons below 55 cm⁻¹, and nine tenths below 283, in a spectrum that reaches 1574 and whose widest gap runs from 1093 to 1367. Half is carried by free paths of over 2.7 nm, in modes that hold 1.0% of the heat capacity. Half is carried by phonons that are faster than 2.3 km/s, and half by those that live longer than 1.1 ps. These medians follow whichever modes still carry the heat, so more scattering can raise them.", "By frequency, in steps of 50 cm⁻¹ from zero, the shares of the heat are 44, 26, 7, 7, 4, 4, 2 and 2%, with 4% above 400. By branch, counted from the lowest at each wavevector, the first 6 carry 22, 23, 20, 3, 2 and 2%, and the other 36 together 28%.", "These are the 8 modes with the largest shares of the heat on this mesh of 585 wavevectors, each with its number of equivalent wavevectors, its frequency, speed and lifetime, and their joint share: branch 3 at q = (1/13, 0, 0), ×2, 37 cm⁻¹, 5.5 km/s, 4.7 ps, 3.1%; branch 1 at q = (1/13, 0, 0), ×2, 14 cm⁻¹, 2.3 km/s, 23 ps, 2.7%; branch 3 at q = (1/13, 1/9, 0), ×4, 47 cm⁻¹, 4.9 km/s, 2.4 ps, 2.5%; branch 3 at q = (0, 0, 1/5), ×2, 42 cm⁻¹, 5.2 km/s, 3.2 ps, 2.3%; branch 2 at q = (1/13, 1/9, 1/5), ×8, 37 cm⁻¹, 3.0 km/s, 3.1 ps, 2.1%; branch 2 at q = (1/13, 0, 1/5), ×4, 31 cm⁻¹, 3.0 km/s, 5.2 ps, 2.0%; branch 1 at q = (1/13, 0, 1/5), ×4, 29 cm⁻¹, 3.0 km/s, 4.9 ps, 1.9%; branch 3 at q = (1/13, 0, 1/5), ×4, 51 cm⁻¹, 4.7 km/s, 1.9 ps, 1.9%. The modes nearest Γ also stand for the longer waves that the mesh misses, so their shares, and those of the lowest frequencies, depend on the mesh. The four-phonon rates are sampled at random, so the lifetime and share of a mode that is scattered mostly that way can be far off.", "It would be 41% higher without four-phonon scattering, the same with one isotope of each element, and the same by relaxation times, which treat every collision as resisting the flow. Tunnelling between modes gives 46% of it, or 0.49 W/(m K), which is left out of the shares of the heat above. Our own correction for the longest sound waves, which phono3py's mesh samples poorly, gives 7% of the conductivity. In grains of 100 nm, whose walls scatter every phonon, it is 1.02 W/(m K), or 95% as much. That includes 0.49 W/(m K) of tunnelling, which was calculated again with the walls' scattering added to the modes' widths. Of the heat in those grains, tunnelling aside, half is carried below 60 cm⁻¹ and nine tenths below 291, and the lowest three branches carry 62%. With tunnelling, the conductivity within such a grain is 1.28 W/(m K) along a, 0.71 along b and 1.08 along c. Tunnelling isn't calculated again for the mean values without four-phonon scattering and with one isotope of each element, but is held at 0.49 W/(m K).", "By the fitted force constants, the lowest optical mode at Γ is 71 cm⁻¹, moving the atoms mostly along a, with 50% of its kinetic energy on Cu, 26% on O (13% on O2 and 11% on O1), 13% on F and 11% on K; and the lowest mode of the waves that double the cell, at q = (1/2, 0, 0), is 28 cm⁻¹, with 38% of its kinetic energy on K, 31% on F and 23% on O. Under 40 cm⁻¹ the fit can be off by tens of cm⁻¹, and can hide a weak instability. A mode can be low because its atoms are heavy, so these shares needn't show which atom is held most loosely.", "At 600 K its phonons are strongly damped. Heat then also shifts their frequencies, which is left out, and can change the value by a third or more.", "A separate calculation of its harmonic spectrum, by frozen waves, found no imaginary mode at its own wavevectors.", "The remaining notes are on the crystal's structure and ground state.", "Without a U, the gap in r²SCAN of a compound with moments on an open d shell can be several times too narrow."]}, "run_times": {"this_property": ["Drawing of randomly displaced supercells: 3 s on 4 vCPUs (AMD EPYC).", "r²SCAN single point, 54 runs (spin-polarised): from 19 s (84 atoms, 2×2×2 k-mesh) to 94 s (140 atoms, 9 k-points) on 16 vCPUs (AMD EPYC), summing to 39 min.", "PBEsol+U single point, 2 runs (28 atoms, 45 k-points, spin-polarised): 22 to 24 s each on 4 vCPUs (AMD EPYC).", "PBEsol+U single point (28 atoms, 108 k-points, spin-polarised): 21 s on 16 vCPUs (AMD EPYC).", "PBEsol+U search for the lowest filling of the orbitals (28 atoms, 12 k-points, spin-polarised, light settings): 21 s on 4 vCPUs (AMD EPYC).", "PBEsol+U relaxation (28 atoms, 45 k-points, spin-polarised, 7 steps): 24 s on 16 vCPUs (AMD EPYC).", "PBEsol+U single point with band energies, 3 runs (28 atoms, 108 k-points, spin-polarised): from 23 s (bands at 7 k-points) to 45 s (bands at 56 k-points) on 16 vCPUs (AMD EPYC), summing to 1.7 min.", "PBEsol+U DFPT permittivity and Born charges with their ground state (28 atoms, 54 k-points, further k-points of its own for the field's response, spin-polarised): 73 s on 16 vCPUs (AMD EPYC).", "phono3py and FourPhonon, phonon Boltzmann transport with three-phonon scattering and randomly sampled four-phonon processes, after a fit of force constants to given forces (14 atoms, 585 three-phonon q-points): 3.3 min on 16 vCPUs (AMD EPYC).", "Together these used 12 vCPU-hours."]}}